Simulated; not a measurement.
{"formula": "Mg14AlSb", "space_group": "Amm2", "property": "Bader charges", "method": {"name": "r²SCAN, with Bader's analysis of the density", "program": "our DFT code", "known_error": "In our tests on over 100 crystals, our DFT code's and VASP's mean charges of an element differed by 0.01 e in the median, and by about 0.3 e at most, in perchlorates, where our DFT code's match a calculation with all the electrons."}, "notes": ["A Bader charge is not an oxidation state: in a salt it's usually smaller, and in an alloy it also counts how the atoms share the space.", "Our own script averages the atoms' charges, and gives any maximum of the density on a bond between two like atoms of a non-metal or metalloid to those atoms.", "Electrons between the atoms, as in an electride, count as an atom's unless the density has a maximum there.", "The values leave out spin–orbit coupling."], "caution": "Some of these results are doubtful; see the notes after them.", "structure": {"cell": {"a": 10.279, "b": 6.345, "c": 10.91}, "sites": [["Mg", "2a", 0, 0, 0], ["Mg", "2a", 0, 0, 0.4997], ["Mg", "4c", 0.2478, 0, 0.6689], ["Mg", "4c", 0.2528, 0, 0.1671], ["Mg", "4d", 0, 0.2497, 0.2513], ["Mg", "4e", 0.5, 0.2502, 0.7504], ["Mg", "8f", 0.2543, 0.2463, 0.9181], ["Al", "2b", 0.5, 0, 0.0042], ["Sb", "2b", 0.5, 0, 0.5037]], "relaxed_in": "r²SCAN", "starting_structure": "a calculated one from the Alexandria database"}, "values": {"mean_charges_e": {"Mg": null, "Al": -2.7, "Sb": -2.41}, "mean_basin_volumes_Å3": {"Mg": 15.5, "Al": 47.6, "Sb": 46.8}, "electrons_outside_the_atoms_per_formula_unit": null}, "ground_state": {"method": "r²SCAN", "program": "our DFT code", "energy_above_hull_meV_per_atom": 72, "magnetic_order": "none"}, "notes_on_the_results": {"notes": ["The density has maxima away from the nuclei, whose 4.47 electrons per formula unit belong to no atom.", "Some are so faint that a small change of the density could remove them. Mg has +0.68 e with them and about +0.36 without, so its charge is not settled.", "The basins leave out 12% of the cell, where the density is under 0.001 electrons per bohr³ or belongs to no atom.", "The remaining notes are on the crystal's structure and ground state.", "Another structure of this formula, one from the Materials Project in space group P-6m2, lies 14 meV per atom below the crystal."]}, "run_times": {"this_property": ["Our DFT code, r²SCAN single point with Bader charges (16 atoms, 576 k-points): 37 s on 16 vCPUs (AMD EPYC)."]}}